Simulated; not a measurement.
{"formula": "Sn4GeS6", "space_group": "Cc", "property": "spin–orbit splittings at the band edges", "method": {"name": "r²SCAN with spin–orbit coupling", "program": "dft", "known_error": "In our tests on 11 semiconductors with no atom heavier than tellurium, r²SCAN's split-off energies were typically 5% under the measured ones (in Carrier and Wei, arXiv:cond-mat/0403409), while its gaps are usually too narrow, and its spin splittings have had only one test against measurement (Sakano et al., arXiv:1205.3005)."}, "notes": ["The bands, and so the gap, were made self-consistent with spin–orbit coupling, with no atom moved.", "Coordinates of k are in the reciprocal axes of the conventional cell.", "The remaining notes are on the crystal's structure and ground state.", "The gap in r²SCAN+rVV10 is typically 20 to 30% too narrow, by our tests."], "values": {"r²SCAN_gap_without_the_coupling_eV": 1.33, "r²SCAN_gap_with_the_coupling_eV": 1.3, "valence_top_at": "zone-boundary point k = (0.5, 0.5, −0.5)", "conduction_bottom_at": "near k = (0.25, 0, −0.5)", "valence_spin_splitting_meV": 0, "valence_spin_splitting_coefficient_α_eV_Å": 0.06, "conduction_spin_splitting_meV": 47}, "structure": {"cell": {"a": 16.322, "b": 6.923, "c": 13.354, "beta": 125.59}, "sites": [["Sn", "4a", 0, 0.043, 0], ["Sn", "4a", 0.0267, 0.4002, 0.2954], ["Sn", "4a", 0.1804, 0.1948, 0.8034], ["Sn", "4a", 0.3247, 0.3132, 0.1936], ["Ge", "4a", 0.2692, 0.2077, 0.5893], ["S", "4a", 0.0296, 0.223, 0.845], ["S", "4a", 0.1093, 0.2663, 0.5205], ["S", "4a", 0.1441, 0.1423, 0.2146], ["S", "4a", 0.3124, 0.4559, 0.5287], ["S", "4a", 0.3078, 0.0609, 0.0319], ["S", "4a", 0.3632, 0.1766, 0.7916]], "relaxed_in": "r²SCAN+rVV10", "starting_structure": "a calculated one from the Alexandria database"}, "ground_state": {"method": "r²SCAN+rVV10", "program": "dft", "energy_above_hull_meV_per_atom": 110, "magnetic_order": "none"}, "notes_on_the_results": {"notes": ["Without the coupling, neither edge is a threefold level that lies clear of the other bands, so no split-off energy is given.", "Spins at the valence edge: the band's two branches lie within 1 meV of each other. Near the zone-boundary point k = (0.5, 0.5, −0.5) they part by 2αk, with a linear coefficient α of 0.06 eV Å roughly along [2 −3 1], under 0.05 roughly along [1 3 −1], and next to nothing at right angles to both. The spins mix Rashba's pattern with Dresselhaus's. Their component along any one axis makes up at most 88% of their squared length, with each direction of k weighted by its splitting squared. The points that are equivalent to it, or nearly, have other axes, and over them all the share is 76%. Rashba's pattern makes up 19% of the spins' squared length, with the same weights.", "Spins at the conduction edge: the band's two branches lie 47 meV apart. The edge lies 0.118 Å⁻¹ from the zone-boundary point k = (0, 0, 0.5), where time reversal makes them meet, and 84 meV lower than the band there. That is more than the splitting, so the edge has been moved by something else, and no linear coefficient describes it."]}, "run_times": {"this_property": ["r²SCAN single point (22 atoms, 24 k-points): 17 s on 4 vCPUs (AMD EPYC).", "r²SCAN single point (22 atoms, 72 k-points): 16 s on 16 vCPUs (AMD EPYC).", "r²SCAN single point with band energies, 3 runs (22 atoms, 24 k-points): from 21 s (bands at 20 k-points) to 28 s (bands at 54 k-points) on 16 vCPUs, summing to 75 s.", "r²SCAN+SOC single point with band energies (22 atoms, 24 k-points, with a search for the band edges over many further k-points): 2.3 min on 16 vCPUs (AMD EPYC).", "Together these used 63 vCPU-minutes."]}}